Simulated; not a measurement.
{"formula": "Rb3NaCe2S6", "space_group": "C2/m", "property": "spin–orbit splittings at the band edges", "method": {"name": "r²SCAN with spin–orbit coupling", "program": "dft", "known_error": "In our tests on 11 semiconductors with no atom heavier than tellurium, r²SCAN's split-off energies were typically 5% under the measured ones (in Carrier and Wei, arXiv:cond-mat/0403409), while its gaps are usually too narrow, and its spin splittings have had only one test against measurement (Sakano et al., arXiv:1205.3005)."}, "notes": ["The bands, and so the gap, were made self-consistent with spin–orbit coupling, with no atom moved.", "The crystal has an inversion, which with time reversal keeps every level twofold, so no band's spins are split.", "Coordinates of k are in the reciprocal axes of the conventional cell.", "The remaining notes are on the crystal's structure and ground state.", "r²SCAN leaves the 4f electron of trivalent Ce at the Fermi level, which can make an insulator a metal. A partly filled 4f shell has several states in r²SCAN, and a calculation can end in one that is up to 0.1 eV per atom above the lowest.", "The gap in r²SCAN+rVV10 is typically 20 to 30% too narrow, by our tests."], "caution": "The crystal's structure or ground state is in some doubt; see the notes after the results.", "values": {"r²SCAN_gap_without_the_coupling_eV": 1.53, "r²SCAN_gap_with_the_coupling_eV": 1.45, "valence_top_at": "zone-boundary point k = (0.5, 0.5, 0)", "conduction_bottom_at": "near k = (0.04, 0.04, −0.5)", "valence_spin_splitting_meV": 0, "valence_spin_splitting_coefficient_α_eV_Å": 0, "conduction_spin_splitting_meV": 0, "conduction_spin_splitting_coefficient_α_eV_Å": 0}, "structure": {"cell": {"a": 7.185, "b": 12.437, "c": 7.908, "beta": 107.41}, "sites": [["Rb", "2a", 0, 0, 0], ["Rb", "4g", 0, 0.3439, 0], ["Na", "2d", 0, 0.5, 0.5], ["Ce", "4h", 0, 0.1674, 0.5], ["S", "4i", 0.2081, 0, 0.6915], ["S", "8j", 0.245, 0.3207, 0.6976]], "relaxed_in": "r²SCAN+rVV10", "starting_structure": "a calculated one from the Alexandria database"}, "ground_state": {"method": "r²SCAN+rVV10", "program": "dft", "energy_above_hull_meV_per_atom": 0, "magnetic_order": "none"}, "notes_on_the_results": {"notes": ["Without the coupling, neither edge is a threefold level that lies clear of the other bands, so no split-off energy is given.", "The remaining notes are on the crystal's structure and ground state.", "Its Ce comes out tetravalent, with no moment, which is doubtful in a compound without N, O, F or Cl: in our tests Ce was trivalent in all 30 such compounds that had a gap and a measured structure, though most of their formulas ask for that. So the real crystal, if it exists, may have moments on Ce, and then a narrower gap or none, whatever the method's usual error."]}, "run_times": {"this_property": ["r²SCAN single point, 2 runs (12 atoms): 13 s (30 k-points) and 22 s (135 k-points) on 4 vCPUs (Intel Xeon).", "r²SCAN single point with band energies, 2 runs (12 atoms, 30 k-points): 10 s (bands at 70 k-points) and 16 s (bands at 54 k-points) on 16 vCPUs (Intel Xeon).", "r²SCAN single point with band energies (12 atoms, 30 k-points, bands at 11 k-points): 18 s on 4 vCPUs (Intel Xeon).", "r²SCAN+SOC single point with band energies (12 atoms, 30 k-points, with a search for the band edges over many further k-points): 26 s on 16 vCPUs (Intel Xeon).", "Together these used 17 vCPU-minutes."]}}